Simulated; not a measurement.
{"formula": "YNi2B2C", "space_group": "I4/mmm", "property": "shifts of the vibrations at Γ with pressure", "method": {"name": "harmonic modes at Γ, from force constants by perturbation theory in r²SCAN, in cells with 2% less and more volume, with the shape and atoms relaxed", "program": "The DFT code, with our own scripts for the modes and their slopes", "known_error": "In our only test on a metal, Sb, the slope was nearly twice the measured one, while in 14 insulators without moments, half of 62 measured slopes, all under 10 cm⁻¹ per GPa, were met within 0.4."}, "notes": ["A Grüneisen parameter is −d ln ν/d ln V, and a slope is that times the frequency over the bulk modulus, both at zero pressure and 0 K.", "In our tests, two codes' Grüneisen parameters differed by up to 0.15 for lines above 170 cm⁻¹, and mostly by up to 0.4 for those from 90 to 150, and none under 90 was compared. For a line near 90 cm⁻¹ that pressure softens fast, they were −5.9 and −4.4.", "In our tests on 20 non-magnetic metals in r²SCAN, 1.5 times the k-points along each axis changed the highest line's Grüneisen parameter by 3% or less in 18, and by 10 and 14% in the other two.", "The k-points can move a metal's low modes far: in our tests a denser mesh raised one by half in one metal, and made a large imaginary one real in another."], "caution": "Some of these results are doubtful; see the notes after them.", "values": {"highest_mode_slope_cm-1_per_GPa": 6.3, "highest_mode_gruneisen_parameter": 0.96, "least_gruneisen_parameter_of_modes_from_50_cm-1": 0.96, "modes": [{"frequency_cm-1": 142, "symmetry": "Eu", "allowed_in": "infrared", "gruneisen_parameter": 1.1, "slope_cm-1_per_GPa": 0.8, "kinetic_energy_and_motion": "Y 55%, Ni 40%"}, {"frequency_cm-1": 168, "symmetry": "A2u", "allowed_in": "infrared", "gruneisen_parameter": 2.1, "slope_cm-1_per_GPa": 1.8, "kinetic_energy_and_motion": "Y 63%, Ni 29%"}, {"frequency_cm-1": 204, "symmetry": "B1g", "allowed_in": "Raman", "gruneisen_parameter": 1.45, "slope_cm-1_per_GPa": 1.5, "kinetic_energy_and_motion": "Ni 100%"}, {"frequency_cm-1": 285, "symmetry": "Eg", "allowed_in": "Raman", "gruneisen_parameter": 1.43, "slope_cm-1_per_GPa": 2.1, "kinetic_energy_and_motion": "Ni 94%"}, {"frequency_cm-1": 424, "symmetry": "Eu", "allowed_in": "infrared", "gruneisen_parameter": 2.15, "slope_cm-1_per_GPa": 4.7, "kinetic_energy_and_motion": "B 47%, C 39%; shifts B₂C groups"}, {"frequency_cm-1": 429, "symmetry": "A2u", "allowed_in": "infrared", "gruneisen_parameter": 1.2, "slope_cm-1_per_GPa": 2.7, "kinetic_energy_and_motion": "B 51%, C 27%, Ni 22%; shifts B₂C groups"}, {"frequency_cm-1": 464, "symmetry": "Eu", "allowed_in": "infrared", "gruneisen_parameter": 1.02, "slope_cm-1_per_GPa": 2.5, "kinetic_energy_and_motion": "C 53%, B 41%; bends B₂C groups"}, {"frequency_cm-1": 470, "symmetry": "Eg", "allowed_in": "Raman", "gruneisen_parameter": 1.84, "slope_cm-1_per_GPa": 4.5, "kinetic_energy_and_motion": "B 94%; turns B₂C groups"}, {"frequency_cm-1": 833, "symmetry": "A1g", "allowed_in": "Raman", "gruneisen_parameter": 1.08, "slope_cm-1_per_GPa": 4.7, "kinetic_energy_and_motion": "B 100%; stretches B–C symmetrically"}, {"frequency_cm-1": 1270, "symmetry": "A2u", "allowed_in": "infrared", "gruneisen_parameter": 0.96, "slope_cm-1_per_GPa": 6.3, "kinetic_energy_and_motion": "C 65%, B 35%; stretches B–C antisymmetrically"}], "bulk_modulus_GPa": 194, "percent_change_of_axes_for_1_percent_of_volume": {"a": 0.31, "c": 0.37}}, "measured": ["Measured: bulk modulus 180 GPa (body-centred tetragonal borocarbide, single crystal, resonant ultrasound spectroscopy)."], "structure": {"cell": {"a": 3.519, "c": 10.404}, "sites": [["Y", "2a", 0, 0, 0], ["Ni", "4d", 0, 0.5, 0.25], ["B", "4e", 0, 0, 0.3565], ["C", "2b", 0, 0, 0.5]], "relaxed_in": "r²SCAN", "starting_structure": "a calculated one from the Materials Project"}, "ground_state": {"method": "r²SCAN", "program": "dft", "energy_above_hull_meV_per_atom": 0, "magnetic_order": "none"}, "notes_on_the_results": {"notes": ["If it's really a metal, free electrons largely hide the infrared lines.", "A separate calculation of its harmonic spectrum, by frozen waves, found no imaginary mode at its own wavevectors."]}, "run_times": {"this_property": ["r²SCAN relaxation in a fixed cell, 7 runs (6 atoms, 1,600 k-points): from 5 s to 9 s (both of those: 3 steps) on 16 vCPUs (AMD EPYC), summing to 50 s.", "r²SCAN DFPT Γ-point phonons with their ground state, 3 runs (6 atoms, 1,600 k-points): 1.7 to 3.0 min each on 16 vCPUs (AMD EPYC), summing to 7.5 min.", "Together these used 2.2 vCPU-hours."]}}